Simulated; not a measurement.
{"formula": "CaMnO3", "space_group": "Imma", "property": "magnetocrystalline anisotropy and orbital moments", "method": {"name": "r²SCAN with spin–orbit coupling, in the projected form, by second variation, without the spins' canting", "program": "dft", "known_error": "On insulators with first-row d³ or high-spin d⁵ ions in our tests, it missed the measured anisotropy by up to 0.35 meV per magnetic atom. On eight of those in the DFT code, second variation missed by up to 0.13 meV, which was half of that crystal's measured value, and gave the wrong sign for one with a tiny anisotropy. r²SCAN has no unique form for spins that can tilt. On 60 random magnets with small cells, in the DFT code but with older PAW data and coarser k-meshes, the spin–orbit part in its multicollinear form, which we trust less, differed from the projected form's by a median of 21%, and had the other sign for 6."}, "notes": ["Spin–orbit coupling is added to the collinear state by second variation. In r²SCAN the spin moments within atomic spheres are Mn ±2.41 μB. This calculation leaves out the U, so its moments and gap differ from the ground state's. Without spin–orbit coupling, and on a rough k-mesh, the gap is about 1.3 eV.", "The anisotropy is for 0 K, and includes the dipolar energy. We haven't tested the orbital moments against measurements.", "The remaining notes are on the crystal's structure and ground state.", "In our tests on oxides, the gap in r²SCAN with a U missed measured ones by 0.5 eV on average, and was about as often too wide as too narrow.", "r²SCAN+U can choose the wrong magnetic order, or give one to a crystal that really has none."], "caution": "Some of these results are doubtful; see the notes after them.", "values": {"anisotropy_constant_MJ_per_m3": 0.055, "anisotropy_energy_meV_per_magnetic_atom": 0.018, "easy_axis": "a", "hard_axis": "c", "direction_is_clear_of_the_known_error": false, "orbital_moments_μB": {"spins along a": {"Mn": -0.015}, "spins along b": {"Mn": -0.015}}}, "structure": {"cell": {"a": 5.251, "b": 7.394, "c": 5.31}, "sites": [["Ca", "4e", 0, 0.25, 0.4921], ["Mn", "4a", 0, 0, 0], ["O", "4e", 0, 0.25, 0.9245], ["O", "8g", 0.25, 0.0414, 0.25]], "relaxed_in": "r²SCAN+U (U = 1.7 eV on Mn)", "starting_structure": "a calculated one from the Open Quantum Materials Database"}, "ground_state": {"method": "r²SCAN+U", "program": "dft", "energy_above_hull_meV_per_atom": 22, "magnetic_order": "antiferromagnetic"}, "notes_on_the_results": {"notes": ["In the calculated order, spins are opposed in all of the Mn–Mn pairs at 3.70 Å and in all at 3.73 Å. The real crystal's pattern can be another.", "The easiest direction comes out as a. Spins along b cost 0.0178 meV per magnetic atom more, and along c, the hardest, 0.0288. The barrier between the first two is K = 0.055 MJ/m³. K is less than semilocal functionals usually miss by in an insulator, so which direction is easier isn't settled.", "In meV per magnetic atom, the energy along b less that along a is made of +0.0174 from spin–orbit coupling in second variation and +0.0004 from the dipolar fields between the atoms (without a sample's shape). Half the change in each element's spin–orbit energy is Ca −0.0001, Mn +0.0176, O +0.0000. That splits what two elements cause together equally between them, and would add up to the first part if second order were exact.", "Orbital moments are means over a site's atoms, projected on orthogonalised (Löwdin) atomic orbitals, in second variation, and positive where parallel to the atom's spin.", "The dipolar part is summed over the spin density of the run without spin–orbit coupling. It leaves out each atom's field on itself, taking an atom to be all the points that lie nearest to it. With touching spheres as the atoms, it would be +0.0011 meV per magnetic atom, in place of +0.0004.", "In its projected form, r²SCAN sees the spin density only along the direction that is being tested, so a tilt of the spins away from that direction has no exchange field. Symmetry lets the spins cant when they lie along some of these directions. The projected form leaves out the energy of that canting, which can exceed the whole anisotropy, and reverse its sign. Second variation in the multicollinear form, which includes canting but can also give an ion a false anisotropy, above all one of spin ½, would make the whole energy along b less that along a −0.0136 meV per magnetic atom, in place of +0.0178, and b the easiest direction.", "The finest k-mesh has 512 points, with a smearing of 0.05 eV. The directions are compared by their free energies at that smearing. The PAW data and the cutoff, of 594 eV, are the defaults of the DFT code.", "The remaining notes are on the crystal's structure and ground state.", "The crystal's relaxation began in space group C2/c with 20 atoms in the primitive cell, and ended within 0.03 Å of the higher symmetry of space group Imma.", "Another structure of this formula, one from the Materials Project in space group Pnma, lies 9 meV per atom below the crystal."]}, "run_times": {"this_property": ["r²SCAN single point (20 atoms, 64 k-points, spin-polarised): 29 s on 4 vCPUs (Intel Xeon).", "NumPy and SciPy, dipolar sum over the spin density: 20 s on 4 vCPUs (Intel Xeon).", "r²SCAN single point with force-theorem magnetic anisotropy, continued from the converged state, 3 runs (20 atoms, 64 k-points, spin-polarised): from 72 s to 5.5 min (512-point k-mesh for the non-self-consistent bands) on 4 vCPUs (Intel Xeon), summing to 12 min.", "Together these used 50 vCPU-minutes."]}}